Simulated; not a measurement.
{"formula": "GeS", "space_group": "Pnma", "property": "relaxed structure and ground state", "method": {"name": "vdW-DF2", "program": "VASP 6.6.1", "in_general": "The crystal is relaxed with density functional theory in VASP, a plane-wave PAW code, using vdW-DF2, a nonlocal van der Waals functional, with spin. DFT starts from a learned potential's guess (PET-MAD or PET-OMat) where that lies near the starting structure, and from the starting structure too where the guess goes far. A few collinear magnetic orders are tried wherever a moment survives, and the relaxation keeps the starting symmetry unless such an order lowers it. All this is at 0 K, for perfectly ordered crystals, without zero-point energy, spin–orbit coupling or a Hubbard U. VASP gives the energies, forces and stresses, and our own optimiser moves the atoms and the cell, with the stress corrected for the finite cutoff."}, "structure": {"cell": {"a": 11.42, "b": 3.774, "c": 4.728}, "sites": [["Ge", "4c", 0.131, 0.25, 0.1648], ["S", "4c", 0.3444, 0.25, 1.0135]], "relaxed_in": "vdW-DF2", "starting_structure": "a measured one from the Crystallography Open Database", "before_relaxation": {"space_group": "Pnma", "cell": {"a": 10.47, "b": 3.641, "c": 4.297}, "sites": [["Ge", "4c", 0.122, 0.25, 0.127], ["S", "4c", 0.3491, 0.25, 0.9989]]}}, "values": {"volume_Å3_per_atom": 25.47, "density_g_per_cm3": 3.41, "formation_energy_eV_per_atom": -0.414, "band_gap_eV": 1.57, "least_direct_gap_eV": 1.67, "magnetic_order": "none"}, "measured": ["Measured at an unlisted temperature: a = 10.470 Å, b = 3.641 Å and c = 4.297 Å (Bissert and Hesse, Acta Crystallographica B 34, 1322, 1978; COD 2107064). The relaxed volume is 24.4% larger. In the measured cell, the relaxed fractional coordinates put every atom within 0.19 Å of its measured place."], "notes_on_the_results": {"notes": ["Relaxed GeS: space group Pnma, 8 atoms in the primitive cell, 25.47 Å³ per atom, 3.41 g/cm³", "Neighbours: Ge has 3 S (2 at 2.52 and 1 at 2.54 Å) [GeS₃ trigonal pyramid]. S has 3 Ge (2 at 2.52 and 1 at 2.54 Å). The shortest Ge–Ge distance is 3.77 Å.", "The strongest bonds, judged by their lengths, form layers, and the shortest contact between those is Ge–S at 3.61 Å.", "DFT ends in this structure both from the starting structure and from a learned potential's guess.", "Formation energy: −0.414 eV per atom, from Ge (space group Fd-3m) and orthorhombic S₈ (space group Fddd).", "Magnetism: no moments survive from a start with parallel spins.", "Band gap (vdW-DF2): 1.57 eV, indirect, from Γ to a point near k = (0, 0.48, 0.11). The least direct gap is 1.67 eV, at Γ. Here k is in the reciprocal axes of the conventional cell."]}, "run_times": {"this_calculation": ["VASP, vdW-DF2 single point, 2 runs (8 atoms, spin-polarised, light settings): 27 s (32 k-points) and 28 s (24 k-points) on 16 vCPUs.", "The learned potential PET-OMat, finite-difference Hessian to precondition DFT's relaxation, 4 runs (8 atoms): 9 to 11 s each on 4 vCPUs (AMD EPYC), summing to 40 s.", "VASP, vdW-DF2 relaxation, 4 runs (8 atoms): from 81 s (18 k-points, 4 steps) to 3.0 min (100 k-points, 4 steps) on 16 vCPUs, summing to 8.5 min.", "VASP, vdW-DF2 single point with band energies (8 atoms, 40 k-points, bands at 201 k-points): 3.1 min on 16 vCPUs (Intel Xeon).", "Together these used 3.4 vCPU-hours."]}}